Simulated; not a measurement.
{"formula": "Y3Ga5Al6", "space_group": "Pmmn", "property": "plasma frequency and Fermi velocity", "method": {"name": "r²SCAN", "program": "The DFT code and BoltzTraP2 26.3.1", "known_error": "In our tests on 28 metals, its plasma frequencies missed the measured ones by 13% in the median and were mostly too high, most of all in the magnets Fe and FeSn, at 1.7 and 2.6 times the measured."}, "notes": ["The sums over the Fermi surface are at 300 K, without spin–orbit coupling. The plasma frequency is Drude's, unscreened. All electrons are taken to have one mean free path λ, which isn't calculated. Correlations that make electrons heavier are left out."], "caution": "Some of these results are doubtful; see the notes after them.", "values": {"plasma_frequency_eV": 3.14, "rms_fermi_velocity_1e5_m_per_s": 5.62, "resistivity_times_mean_free_path_1e-16_ohm_m2": 31.1, "lowest_plasma_frequency_eV": 2.89, "highest_plasma_frequency_eV": 3.58, "resistivity_times_mean_free_path_along_best_axis_1e-16_ohm_m2": 26.0, "resistivity_times_mean_free_path_along_worst_axis_1e-16_ohm_m2": 35.3}, "structure": {"origin_choice": 2, "cell": {"a": 4.172, "b": 12.785, "c": 9.909}, "sites": [["Y", "2a", 0.25, 0.25, 0.2382], ["Y", "4e", 0.25, 0.5733, 0.2515], ["Ga", "2a", 0.25, 0.25, 0.7109], ["Ga", "4e", 0.25, 0.1181, 0.967], ["Ga", "4e", 0.25, 0.5853, 0.6392], ["Al", "2b", 0.25, 0.75, 0.0364], ["Al", "2b", 0.25, 0.75, 0.4834], ["Al", "4e", 0.25, 0.0988, 0.5112], ["Al", "4e", 0.25, 0.5776, 0.8928]], "relaxed_in": "r²SCAN", "starting_structure": "a calculated one from the Alexandria database"}, "ground_state": {"method": "r²SCAN", "program": "dft", "energy_above_hull_meV_per_atom": 26, "magnetic_order": "none"}, "notes_on_the_results": {"notes": ["The plasma frequency is 3.58 eV along b, 2.91 along a and 2.89 along c, with a root mean square of 3.14. On their own k-mesh, these sums have 0.23 states per eV and atom at the Fermi level.", "The resistivity times λ is 26.0 × 10⁻¹⁶ Ω m² along b, 33.5 along c and 35.3 along a, with a harmonic mean of 31.1.", "A check of the slopes at some points suggests that the interpolation makes the plasma frequency about 4% too low."]}, "run_times": {"this_property": ["r²SCAN single point with band energies, 24 runs (28 atoms, 84 k-points): from 17 s (bands at 36 k-points) to 2.4 min (bands at 1,147 k-points) on 16 vCPUs, summing to 34 min.", "BoltzTraP2, band interpolation and Boltzmann transport, 5 runs (28 atoms): from 3 s (12 bands, 84 irreducible k-points) to 11 s (12 bands, 1,232 irreducible k-points) on 4 vCPUs (Intel Xeon), summing to 28 s.", "BoltzTraP2, band interpolation and Boltzmann transport, 2 runs (28 atoms, 12 bands): 39 s (3,440 irreducible k-points) and 5.5 min (9,295 irreducible k-points) on 32 vCPUs (AMD EPYC).", "Together these used 12 vCPU-hours."]}}